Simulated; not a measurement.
{"formula": "SrPb3", "space_group": "Pm-3m", "property": "relaxed structure and formation energy", "method": {"name": "r²SCAN", "program": "our DFT code", "known_error": "On alloys and other crystals with few anions or none in our tests, it missed measured formation enthalpies by 0.05 eV per atom and volumes by 1.5% on average. Its competing phases and elements may have used one too. Put on one zero, their energies agreed within 0.13 meV per atom in nine of ten, but about one magnetic run in fifty ended in another state."}, "notes": ["A learned potential took the relaxation's first steps, and DFT finished it. No distortion of lower symmetry was looked for, except any that an order of spins or orbitals brings, so the crystal may be unstable against one.", "The hull is built from a list of measured and predicted phases of these elements, in the same method. Most of those were relaxed by a learned potential and then loosely by DFT, which in a few left the potential's cell as it was.", "Without spin–orbit coupling, which lowers free atoms of Tl, Pb, Bi and Po, the cohesive energy is too high.", "The states at the Fermi level are averaged over about 0.1 eV.", "The formation energy is relative to fcc Sr (ferromagnetic in r²SCAN, unlike the real metal; the moments lower it by about 8 meV per atom) and fcc Pb.", "A real form can lie above another if it is made at high pressure or temperature. DFT can also misrank two forms, as r²SCAN puts rutile above anatase, and hcp Co above bcc."], "structure": {"cell": {"a": 5.005}, "sites": [["Sr", "1a", 0, 0, 0], ["Pb", "3c", 0, 0.5, 0.5]], "relaxed_in": "r²SCAN", "before_relaxation": {"source": "a measured one from the Crystallography Open Database", "space_group": "P4/mmm", "cell": {"a": 4.955, "c": 5.025}, "sites": [["Sr", "1a", 0, 0, 0], ["Pb", "1c", 0.5, 0.5, 0], ["Pb", "2e", 0, 0.5, 0.5]]}}, "values": {"formation_energy_eV_per_atom": -0.447, "energy_above_hull_meV_per_atom": 8, "cohesive_energy_eV_per_atom": 3.01, "band_gap_eV": 0.0, "states_at_fermi_level_per_eV_per_atom": 0.25, "unenhanced_sommerfeld_coefficient_mJ_per_K2_per_mol_of_atoms": 0.59, "density_g_per_cm3": 9.4, "volume_Å3_per_atom": 31.34, "magnetic_order": "none", "formation_energy_with_spin_orbit_eV_per_atom": -0.467, "band_gap_with_spin_orbit_eV": 0.0, "states_at_fermi_level_with_spin_orbit_per_eV_per_atom": 0.4, "dimensions_of_bonding": 3, "is_polar": false, "nearest_neighbours_Å": {"Sr–Pb": 3.54}, "neighbours": {"Sr": "12 Pb at 3.54 Å [cuboctahedron]", "Pb": "4 Sr at 3.54 Å and 8 Pb at 3.54 Å [cuboctahedron]"}, "lowest_mixture_of_other_formulas": [{"formula": "SrPb4", "space_group": "Cmcm", "share_of_atoms": 0.714, "formation_energy_eV_per_atom": -0.327, "structure_is_by_analogy": true}, {"formula": "Sr3Pb5", "space_group": "Cmcm", "share_of_atoms": 0.286, "formation_energy_eV_per_atom": -0.58, "structure_is_by_analogy": true}], "energy_above_that_mixture_meV_per_atom": -47}, "measured": ["Measured at an unlisted temperature, in space group P4/mmm: a = 4.955 Å and c = 5.025 Å (Zintl and Neumayr, Zeitschrift für Elektrochemie und angewandte physikalische Chemie, 1933; COD 1523141). Cells that old were often given in kX units, and so may be 0.2% too short. The relaxed volume is 1.6% larger. The relaxed crystal is more symmetric than the measured one: its cell's shape differs by strains of up to 0.9%.", "The measured Debye temperature is 135 K, by heat capacity, on a polycrystal (Kong et al., arXiv:1805.09835, 2018).", "The measured melting point is 950 K, by differential thermal analysis (quoted by Zhang et al., Journal of Mining and Metallurgy, Section B: Metallurgy, 2017).", "The measured electron–phonon coupling is 0.62, by McMillan's formula from the critical temperature, on a polycrystal (Kong et al., arXiv:1805.09835, 2018).", "The measured superconducting critical temperature is 2 K, by heat capacity, on a polycrystal (Kong et al., arXiv:1805.09835, 2018).", "Measured on SrPb3 (P4/mmm): volume 30.84 Å³/atom (diffraction)."], "notes_on_the_results": {"notes": ["The values with spin–orbit coupling rest on a further run, with no atom moved. All the others leave it out. In our tests on six compounds, our DFT code and VASP differed by 0.01 eV per atom on average in the coupling's effect on the formation energy. The states vary steeply with energy near the Fermi level, so their average can be far from the density at that level itself.", "The crystal's relaxation began in space group P4/mmm with 4 atoms in the primitive cell, and ended within 0.03 Å of the higher symmetry of space group Pm-3m.", "The crystal lies 8 meV per atom above another structure of this formula, one built by analogy with a form of SrPb₃, in space group R3m. That structure has a formation energy of −0.454 eV per atom and 31.8 Å³ per atom, and is listed with 4 atoms in its primitive cell. On its own mesh of k-points, that structure's gap is zero in r²SCAN.", "The relaxed crystal is itself among the listed phases, one from the Materials Project, and the Materials Project or the COD lists a sample in its space group.", "No moments survive from a start with parallel spins. The first, coarse run had moments, which died in the relaxation."]}, "run_times": {"relaxation_and_ground_state": ["Our DFT code, r²SCAN single point, 3 runs (4 atoms): from 6 s (250 k-points, light settings) to 18 s (5×5×5 k-mesh, spin-polarised) on 4 vCPUs, summing to 31 s.", "Our DFT code, r²SCAN relaxation, 2 runs (4 atoms, 288 k-points, spin-polarised, 5 steps): 16 to 20 s each on 4 vCPUs (AMD EPYC).", "Our DFT code, r²SCAN relaxation (4 atoms, 1,694 k-points, 4 steps): 9 s on 16 vCPUs (AMD EPYC).", "Our DFT code, r²SCAN single point with band energies (4 atoms, 360 k-points, bands at 165 k-points): 9 s on 4 vCPUs (AMD EPYC).", "Our DFT code, r²SCAN single point with density of states (4 atoms, 1,024 k-points): 22 s on 4 vCPUs (Intel Xeon).", "Our DFT code, r²SCAN+SOC single point with density of states (4 atoms, 1,024 k-points): 11 s on 16 vCPUs (AMD EPYC).", "Together these used 12 vCPU-minutes."]}}